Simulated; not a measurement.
{"formula": "BaRh2Cu", "space_group": "R3m", "property": "orbital make-up of the electronic states", "method": {"name": "r²SCAN, with Löwdin's projections of the states", "program": "our DFT code", "known_error": "In our tests on 61 crystals, our DFT code and VASP agreed within 0.05 eV on a centre and 1 point on a share nine times in ten, but another choice of orbitals often changes a share by 10 to 60% of itself, and typically moves a centre by 0.1 eV, or by 0.3 for an early metal's d and 0.7 for a metal's p."}, "notes": ["Our DFT code projects the states on free atoms' orbitals, made orthogonal by Löwdin's method, and our own script averages over energy, so counts and shares are approximate.", "A shell's centre is the mean energy of the middle 80% of its filled states, over all its element's atoms, and its marks are the means around their 10% and 90% points. Its count includes its share of the bonds, so a formally empty shell has one too.", "Energies are from the Fermi level, and states are counted down to −12 eV, or −17 for Ba 5p. A shell may have gaps between its marks, so its centre is a mean and needn't be a level. Weight in a distant band can pull a mark far out, and the centre too.", "Densities of states are of both spins, and are converged to about 5%, except beside narrow peaks and in dips. Those at the Fermi level are averaged over about 0.1 eV, so beside a steep edge they take in its tail.", "The rest of the states lies in shells that aren't named, such as most elements' outer s, or in no orbital, as between the atoms. Most metals' empty p shells aren't projected on, so their neighbours' counts and shares take in part of that weight.", "The empty d shell of Ba is projected on for the shares, and not for the counts.", "The d shell of Ba is wide enough to take in part of the neighbours' states, so its weight at the Fermi level can be too high.", "These states are calculated without spin–orbit coupling, which would split Ba 5p.", "The remaining notes are on the crystal's structure and ground state.", "r²SCAN can give a metal moments that are too large, or that the real one lacks, and can choose the wrong order."], "caution": "The crystal's structure or ground state is in some doubt; see the notes after the results.", "values": {"filled_shells": {"Ba 5p": {"electrons_per_atom": 6.0, "centre_eV": -13.54, "lower_mark_eV": -13.7, "upper_mark_eV": -13.4}, "Rh 4d": {"electrons_per_atom": 8.4, "centre_eV": -2.42, "lower_mark_eV": -4.5, "upper_mark_eV": -0.7}, "Cu 3d": {"electrons_per_atom": 9.7, "centre_eV": -2.73, "lower_mark_eV": -4.0, "upper_mark_eV": -1.5}}, "states_at_the_fermi_level_per_eV_per_atom": 0.83, "mean_states_per_eV_per_atom_in_ranges_from_the_fermi_level": {"−1.5 to 0 eV": 1.14, "−0.3 to 0 eV": 0.64, "0 to 0.3 eV": 0.85, "0 to 1.5 eV": 0.61}, "shares_at_the_fermi_level_percent": {"Rh 4d": 81, "Cu 3d": 6, "Ba 5d": 4, "the rest": 9}, "states_at_the_fermi_level_per_eV_per_atom_of_its_element": {"Ba 5d": 0.13, "Rh 4d": 1.35, "Cu 3d": 0.21}}, "structure": {"cell": {"a": 4.359, "c": 16.445}, "sites": [["Ba", "3a", 0, 0, 0], ["Rh", "3a", 0, 0, 0.1839], ["Rh", "3a", 0, 0, 0.5084], ["Cu", "3a", 0, 0, 0.815]], "relaxed_in": "r²SCAN", "starting_structure": "a calculated one from the Alexandria database"}, "ground_state": {"method": "r²SCAN", "program": "our DFT code", "energy_above_hull_meV_per_atom": 0, "magnetic_order": "antiferromagnetic", "kind_of_order_is_decided_in_this_method": false}, "notes_on_the_results": {"notes": ["Within 1.5 eV of the Fermi level the density of states, per eV and atom and averaged over about 0.1 eV, is highest (1.86) at −1.25 eV. Within 1.5 eV of the Fermi level it is lowest (0.32) at +0.50 eV.", "The remaining notes are on the crystal's structure and ground state.", "The magnetic order is undecided, since the lowest states are too close to rank with confidence.", "The ground state leaves out spin–orbit coupling, which is strong on Rh, and can change or remove the moments, and with them the order and any gap."]}, "run_times": {"this_property": ["Our DFT code, r²SCAN single point with density of states, 2 runs (8 atoms, 10×10×10 k-mesh, 18×18×18 k-mesh for the density of states, spin-polarised): 1.8 to 1.9 min each on 16 vCPUs (AMD EPYC).", "Of these, the runs added for the analysis of the shells (methods run: r²SCAN) used 28 vCPU-minutes.", "Of these, the runs added for the analysis of the Fermi level (methods run: r²SCAN) used 30 vCPU-minutes.", "A calculation may also rest on runs that weren't added for it."]}}